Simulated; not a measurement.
{"formula": "SrRu3O9", "space_group": "P2_1/m", "property": "surface energy and work function", "of": {"face": "(0 1 0)", "termination": "half a plane of SrO3, with 3 O at 1.55 Å beneath it as cut"}, "method": {"name": "r²SCAN on a slab", "program": "dft", "known_error": "In our r²SCAN tests on four faces of Fe and Ni, work functions were 0.25 to 1.0 eV too low, and Fe's mean surface energy matched measurement; other magnets' are untested."}, "notes": ["The slab was started in the crystal's magnetic order, and no other was tried at the face.", "The surface stress is rough: in our test on one face of a metal, it went from 0.8 to 1.9 N/m with the mesh and the thickness.", "The moments are sizes, for each element's outermost atoms, however deep those lie. Each is within a sphere whose radius is about 0.4 of its atom's shortest bond, so a change in that bond at the face changes the value by that alone.", "The cut leaves half of one plane on each side, and a face that ends in a whole plane can have very different values.", "The cut breaks 7.0 Ru–O (1.89 to 1.92 Å) and 7.0 Sr–O (2.49 to 2.54 Å) bonds per nm², for the two new faces together.", "The slab is bare and stoichiometric. A learned potential (PET-OMat) chose its cut and starting positions, from which r²SCAN relaxed it. A reconstruction may have been missed, and no other thickness was tried.", "The remaining notes are on the crystal's structure and ground state.", "A non-collinear magnetic order, of which none was calculated, may be lower.", "Without a U, r²SCAN can turn an insulating oxide or halide with moments into a metal.", "r²SCAN can give a metal moments that are too large, or that the real one lacks, and can choose the wrong order."], "caution": "The crystal's structure or ground state is in some doubt; see the notes after the results.", "structure": {"cell": {"a": 5.444, "b": 7.406, "c": 7.882, "beta": 94}, "sites": [["Sr", "2e", 0.0367, 0.25, 0.4384], ["Ru", "2a", 0, 0, 0], ["Ru", "4f", 0.4672, 0.0019, 0.6951], ["O", "2e", 0.0685, 0.25, 0.99], ["O", "2e", 0.3815, 0.25, 0.6828], ["O", "2e", 0.4478, 0.25, 0.301], ["O", "4f", 0.1646, 0.5472, 0.7913], ["O", "4f", 0.2829, 0.5361, 0.4736], ["O", "4f", 0.3012, 0.5372, 0.1244]], "relaxed_in": "r²SCAN", "starting_structure": "a calculated one from the Alexandria database", "slab": {"atoms": 104, "thickness_A": 14.8, "surface_cell": {"a": 5.44, "b": 15.76, "gamma": 86.0}}}, "values": {"surface_energy_J_per_m2": 0.87, "work_function_eV": 5.13, "tensile_surface_stress_averaged_over_directions_N_per_m": 1.4, "outer_atoms_move_out_from_slab_middle_A": {"Sr": 0.04, "O": {"least": -0.08, "greatest": 0.06}}, "moment_within_spheres_of_topmost_atoms_μB": {"Ru": {"least": 0.44, "greatest": 1.04}}, "their_moment_within_spheres_in_the_crystal_μB": {"Ru": 0.94}}, "ground_state": {"method": "r²SCAN", "program": "dft", "energy_above_hull_meV_per_atom": 53, "magnetic_order": "antiferromagnetic"}, "notes_on_the_results": {"notes": ["Another cut of this face gives 0.91 J/m², as the mean of its two sides.", "The remaining notes are on the crystal's structure and ground state.", "The ground state leaves out spin–orbit coupling, which is strong on Ru, and can change or remove the moments, and with them the order and any gap."]}, "run_times": {"this_property": ["The learned potential PET-OMat, first guess at the structure, which DFT may not use (52 atoms): 12 s on 4 vCPUs (Intel Xeon).", "The learned potential PET-OMat, screening and relaxations of candidate slabs, 5 runs: from 14 s (at most 96 atoms) to 22 min (at most 162 atoms, 11 faces) on 16 vCPUs (AMD EPYC), summing to 29 min.", "r²SCAN relaxation in a fixed cell, 5 runs (spin-polarised, cell with vacuum): from 5.2 min (52 atoms, 35 k-points, 9 steps) to 18 min (104 atoms, 21 k-points, 8 steps) on 16 vCPUs, summing to 55 min.", "r²SCAN single point, 6 runs (spin-polarised): from 2.9 min (52 atoms, 400 k-points) to 14 min (104 atoms, 40 k-points, cell with vacuum) on 16 vCPUs (AMD EPYC), summing to 56 min.", "r²SCAN single point, 2 runs (52 atoms, spin-polarised): 8 s (360 k-points) and 9 s (400 k-points) on one H100 GPU.", "Together these used 37 vCPU-hours and 17 s of an H100.", "These runs were for 5 cuts of its faces together."]}}